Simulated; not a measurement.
{"formula": "Li2AgInCl6", "space_group": "R3", "property": "refractive index and optical absorption", "method": {"name": "r²SCAN by independent particles, moved to HSE06's gap, without excitons, local fields, phonons or spin–orbit coupling", "program": "dft", "known_error": "In our tests on 54 crystals with direct gaps over 1.2 eV, it missed the refractive index measured below the gap by 3% on average, while Abbe numbers were about a quarter too high, and absorption near the edge was often only half the measured."}, "notes": ["The onsets share the error of HSE06's gap. In our tests on 80 compounds of Cu or Ag, HSE06 missed the measured gap by 0.35 eV on average, and was usually too narrow.", "The remaining notes are on the crystal's structure and ground state.", "r²SCAN puts Cu's and Ag's filled d levels too high, so such a compound's gap is typically 1 to 2 eV too narrow, and can close."], "structure": {"cell": {"a": 6.497, "c": 17.873}, "sites": [["Li", "3a", 0, 0, 0], ["Li", "3a", 0, 0, 0.4885], ["Ag", "3a", 0, 0, 0.201], ["In", "3a", 0, 0, 0.6829], ["Cl", "9b", 0.0129, 0.3392, 0.7549], ["Cl", "9b", 0.0147, 0.6362, 0.2587]], "relaxed_in": "r²SCAN", "starting_structure": "a calculated one from the Alexandria database"}, "values": {"refractive_index_at_long_wavelengths": 1.83, "electronic_permittivity": 3.34, "refractive_index_at_589_nm": 1.87, "refractive_index_at_589_nm_by_polarisation": {"across c": 1.87, "along c": 1.86}, "birefringence_at_long_wavelengths": 0.006, "birefringence_at_589_nm": 0.005, "abbe_number": 31, "onset_of_direct_absorption_at_1_per_μm_eV": 4.08, "onset_above_band_gap_eV": 0.37, "onset_of_direct_absorption_at_10_per_μm_eV": 4.5, "direct_absorption_at_589_nm_per_μm": 0, "efficiency_of_an_ideal_solar_cell_0.5_μm_thick_by_direct_absorption_percent": 0.1}, "ground_state": {"method": "r²SCAN", "program": "dft", "energy_above_hull_meV_per_atom": 8, "magnetic_order": "none"}, "notes_on_the_results": {"notes": ["Every transition is moved up by 0.95 eV, which makes the least direct gap 3.74 eV, as in HSE06. The band gap in HSE06 is 3.70 eV, and without phonons nothing is absorbed between the two.", "The transition across r²SCAN's least direct gap, at Γ, is weak: its Kane energy 2|p|²/m is 0.07 eV, as a mean over polarisations (0.10 across c and 0.00 along c). That is summed over the 2 transitions within about 0.03 eV of the lowest. The first transition at that point whose mean Kane energy is 1 eV or more lies 0.94 eV higher.", "Direct absorption that is under 1 per μm, but can still matter in a thick piece, begins at the least direct gap of 3.74 eV.", "The polarisations' onsets lie close together: their spread, from where one reaches 1 per μm to where all do, is 0.06 eV.", "Up to 11 eV, the mean ε₂, smoothed by 0.1 eV, has 5 peaks, of which the lowest in energy and the most prominent are 1.5 at 4.7 eV, 1.6 at 6.5 eV, 4.7 at 8.2 eV and 4.3 at 9.5 eV."]}, "run_times": {"this_property": ["HSE06 single point with band energies (10 atoms, 50 k-points, bands at 4 k-points): 30 s on 16 vCPUs (Intel Xeon).", "r²SCAN single point with independent-particle optics (10 atoms, 98 k-points, 82 bands, k·p interpolation between the k-points): 42 s on 4 vCPUs (Intel Xeon).", "r²SCAN single point with independent-particle optics (10 atoms, 98 k-points, 1 k-point for the optics, 20 empty bands): 19 s on 4 vCPUs (Intel Xeon).", "Together these used 12 vCPU-minutes."]}}